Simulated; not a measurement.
{"material": "amorphous SiO₂/largely crystalline HfO₂ with an oxide layer of 75% Pa and 25% V", "family": "dipole layers between amorphous silica and largely crystalline hafnia", "design": {"dopant": "V", "codopant": "Pa", "share": 75}, "added_cations_1e14_per_cm2": {"Pa": 5.44, "V": 1.81}, "method": "Learned potentials made this structure. NEP89 quenched the two films, and PET-MAD relaxed them, and then, with every mass set to 25 u, melted the middle of the stack at 5000 K, held it at 3200 K for 4.5 ps, cooled it to 1400 K in 9 ps and then to 100 K, and relaxed it. r²SCAN at 500 eV (PAW, Γ point, dipole correction) then relaxed it for up to 12 steps, towards 0.12 eV/Å. Atoms tagged 0 stayed where the potentials put them, and those tagged 2 moved as one body. The undoped stacks' and crystalline oxides' values were calculated beforehand in the DFT code, with the same PAW files. A threshold shift is the vacuum step of a blank, which is the same stack with a layer of HfO₂, less this stack's.", "check_against_measurements": "This method missed its check: for six elements, differences between mean shifts were 0.32 V off, where 0.25 was allowed and predicting no change gives 0.44. That supports a large change's direction, and not its size. The other quantities are unchecked. No measured shift was compared for Pa. No measured shift was compared for V.", "limits": "There is no silicon channel, gate metal or fixed charge, and the layer was put at the interface by hand. The potentials have no explicit long-range electrostatics. PET-MAD's energies favour large dipoles more than r²SCAN's do, so it probably exaggerates differences between layers. The slab's free faces can set its gap. The melt's height is fixed by an assumed volume for each oxide, which the added thickness mostly repeats.", "note": "This is one small glass. Its step scatters from glass to glass by 0.6 to 1.2 V, depending on the layer, so only the mean of many is a prediction. A state's shares are as the DFT code divides it among the atoms, and another division would give other shares.", "zero_of_the_shifts": "The blank only adds HfO₂ to HfO₂, which should shift nothing, yet its vacuum step lies 0.26 ± 0.05 V from that of the stack with no layer, for an unknown cause. So the zero of these shifts is unsure by about that much, and those from the blank were mostly more negative than the measured ones.", "threshold_shift_of_all_cells_V": {"mean": -0.267, "standard_error": 0.06, "cells": 127, "mean_from_the_stack_with_no_layer": -0.001}, "r2SCAN": {"vacuum_step_hafnia_less_silica_eV": -0.69, "slab_gap_eV": 2.269, "highest_filled_state_shares": {"Si": 0.0, "O": 0.95, "Hf": 0.05, "Pa": 0.0, "V": 0.0}, "lowest_empty_state_shares": {"Si": 0.01, "O": 0.24, "Hf": 0.01, "Pa": 0.23, "V": 0.51}, "threshold_shift_V": -0.911, "largest_force_left_eV_per_angstrom": 0.08, "dopants": {"Pa": {"effective_coordination_number": 4.98, "oxygen_bond_angstrom": 2.163, "share_of_its_oxygens_on_Si": 0.23, "share_of_its_oxygens_on_Hf": 0.63}, "V": {"effective_coordination_number": 3.82, "oxygen_bond_angstrom": 1.701, "share_of_its_oxygens_on_Si": 0.38, "share_of_its_oxygens_on_Hf": 0.38}}, "Si_O_Si_bridges": 43, "oxygens_on_one_Si": 10, "O_O_bonds": 0}, "structure_from_the_learned_potentials": {"cell_angstrom": [10.5, 10.5, 30.0], "elements": "Si Si Si Si O Si O O O O O O O O Si O Si O O O O Si Si O Si O Si Si O Si O Si O O Si O O Si Si O Si O O O Si O Si O O O O O O O O Si O O O Si O O O O O O Si O O O Si O O O O Hf Hf Hf O O Hf O Hf O Hf O O Hf O O Hf Hf O O Hf Hf O O Hf Hf O O O O Hf O O Hf O Hf O O Hf O O O O O O O Hf O O O O Hf Hf O O O O O Hf Hf O O O O O O O O Hf Hf Pa O O O O O O Pa O V Pa O Pa O O O O O O O Pa Pa O O O O V O", "tags": "1011010101001010100110011001000000101001000111001101111100101101010111101222222221111221111221211111112211122121212122121112112122111222121222221111111111111111111111111111", "positions_angstrom": [[4.95, 10.293, 11.821], [0.029, 0.477, 6.348], [3.064, 1.607, 12.792], [2.117, 2.092, 10.141], [0.359, 4.674, 5.709], [10.076, 3.597, 10.843], [9.82, 3.483, 7.731], [2.558, 3.078, 13.179], [0.684, 6.24, 7.919], [6.448, 10.085, 11.386], [0.181, 1.954, 5.697], [3.672, 9.9, 8.001], [10.429, 7.389, 10.123], [10.15, 7.222, 5.72], [4.727, 3.746, 9.7], [7.643, 7.976, 5.798], [10.333, 6.045, 9.266], [6.54, 6.491, 7.596], [8.519, 3.264, 5.428], [4.085, 10.002, 10.513], [1.418, 8.198, 12.016], [5.299, 6.483, 8.608], [2.772, 0.63, 7.399], [2.733, 4.882, 15.015], [8.024, 10.311, 11.458], [7.267, 3.893, 7.65], [9.726, 9.904, 8.869], [1.674, 4.232, 13.903], [4.418, 3.445, 8.1], [9.18, 8.419, 6.225], [9.658, 9.838, 5.549], [4.358, 3.107, 6.529], [4.987, 6.878, 5.517], [2.139, 1.494, 8.627], [1.053, 7.086, 13.165], [1.559, 10.446, 6.557], [8.595, 9.269, 12.56], [0.732, 6.16, 6.289], [6.57, 6.749, 6.008], [5.149, 7.981, 9.225], [3.713, 6.039, 6.18], [9.44, 8.628, 7.844], [3.912, 6.239, 7.784], [5.874, 3.084, 10.634], [3.871, 8.966, 9.308], [4.98, 2.988, 14.922], [8.556, 4.02, 8.605], [9.779, 0.637, 7.793], [2.499, 0.063, 18.919], [9.909, 6.942, 13.238], [2.232, 6.563, 5.787], [0.568, 2.427, 10.428], [5.226, 5.329, 9.742], [8.26, 1.302, 11.989], [8.632, 3.284, 10.032], [1.156, 8.392, 10.418], [7.074, 5.351, 5.357], [8.817, 5.601, 8.928], [9.919, 8.984, 15.067], [9.993, 3.36, 6.12], [0.367, 4.888, 10.255], [2.323, 1.118, 11.451], [3.708, 4.437, 5.832], [0.592, 9.777, 9.766], [3.584, 1.677, 6.44], [1.513, 5.545, 12.934], [7.146, 3.866, 6.026], [3.242, 3.279, 10.291], [2.543, 8.092, 9.65], [8.552, 10.076, 9.951], [4.265, 10.087, 14.457], [5.812, 2.971, 5.796], [0.709, 5.72, 20.944], [0.728, 6.8, 24.59], [7.732, 6.8, 24.582], [4.231, 0.181, 23.112], [5.98, 2.846, 24.213], [7.731, 0.183, 23.114], [5.98, 4.316, 22.82], [9.483, 6.844, 22.627], [9.48, 2.845, 24.219], [7.762, 0.349, 21.09], [3.783, 9.238, 17.772], [3.762, 8.248, 19.501], [0.561, 9.835, 18.705], [5.982, 6.844, 22.627], [9.481, 4.316, 22.828], [4.02, 4.439, 19.397], [10.189, 6.207, 15.84], [3.928, 5.584, 20.996], [9.246, 1.611, 20.523], [7.731, 5.431, 23.109], [7.727, 3.993, 24.64], [9.606, 8.488, 18.132], [0.731, 5.433, 23.115], [1.348, 9.791, 15.3], [9.133, 3.504, 16.665], [0.848, 8.334, 20.158], [0.708, 4.523, 19.23], [2.686, 1.388, 20.417], [1.634, 7.712, 14.544], [7.92, 2.642, 14.525], [2.477, 1.596, 22.63], [2.48, 9.569, 22.829], [7.857, 4.4, 19.023], [0.712, 0.715, 20.797], [8.082, 0.427, 16.497], [0.729, 0.183, 23.115], [5.982, 1.593, 22.629], [5.774, 6.595, 17.326], [2.477, 6.847, 22.631], [4.047, 4.001, 17.28], [4.231, 5.432, 23.111], [7.451, 2.824, 20.331], [4.232, 6.798, 24.585], [4.289, 0.322, 21.032], [9.48, 9.568, 22.823], [4.231, 3.991, 24.638], [4.545, 2.647, 20.03], [5.981, 9.565, 22.823], [6.046, 1.339, 20.482], [7.665, 8.325, 19.825], [4.414, 0.619, 17.278], [0.73, 1.55, 24.59], [1.7, 8.666, 17.235], [7.826, 9.523, 18.169], [2.48, 2.845, 24.215], [6.014, 8.572, 17.473], [7.729, 9.242, 24.64], [0.727, 9.243, 24.641], [5.634, 0.257, 14.895], [6.525, 0.47, 18.755], [2.544, 7.131, 20.536], [2.479, 8.095, 24.216], [4.231, 9.24, 24.639], [0.731, 3.993, 24.643], [7.964, 5.541, 20.78], [7.731, 1.55, 24.589], [2.913, 0.583, 14.095], [4.23, 1.549, 24.584], [2.481, 4.318, 22.826], [9.48, 1.596, 22.633], [5.981, 8.094, 24.213], [9.48, 8.094, 24.213], [9.292, 7.224, 20.298], [2.164, 3.232, 19.736], [0.356, 3.686, 14.617], [9.566, 5.718, 18.769], [0.67, 0.458, 16.791], [3.768, 6.989, 16.996], [7.713, 7.446, 14.717], [7.319, 3.14, 12.42], [4.653, 1.322, 12.412], [8.934, 8.228, 13.943], [8.541, 5.087, 15.281], [9.699, 3.234, 19.416], [9.733, 1.819, 15.586], [6.736, 3.112, 17.714], [0.276, 0.722, 14.253], [5.517, 5.538, 15.552], [5.791, 5.381, 18.914], [4.508, 9.307, 13.043], [9.478, 3.757, 12.304], [3.468, 9.296, 15.603], [1.672, 6.432, 16.663], [6.118, 1.542, 16.601], [1.165, 4.553, 17.262], [7.61, 5.742, 17.087], [7.267, 4.897, 13.398], [2.383, 5.871, 18.953], [4.336, 4.325, 15.656], [9.327, 0.372, 18.956]]}, "structure_after_r2SCAN": {"cell_angstrom": [10.5, 10.5, 30.0], "elements": "Si Si Si Si O Si O O O O O O O O Si O Si O O O O Si Si O Si O Si Si O Si O Si O O Si O O Si Si O Si O O O Si O Si O O O O O O O O Si O O O Si O O O O O O Si O O O Si O O O O Hf Hf Hf O O Hf O Hf O Hf O O Hf O O Hf Hf O O Hf Hf O O Hf Hf O O O O Hf O O Hf O Hf O O Hf O O O O O O O Hf O O O O Hf Hf O O O O O Hf Hf O O O O O O O O Hf Hf Pa O O O O O O Pa O V Pa O Pa O O O O O O O Pa Pa O O O O V O", "tags": "1011010101001010100110011001000000101001000111001101111100101101010111101222222221111221111221211111112211122121212122121112112122111222121222221111111111111111111111111111", "positions_angstrom": [[5.025, 10.172, 11.786], [0.029, 0.477, 6.348], [3.244, 1.628, 12.715], [2.119, 2.117, 10.128], [0.359, 4.674, 5.709], [10.075, 3.566, 10.839], [9.82, 3.483, 7.731], [2.866, 3.138, 13.117], [0.684, 6.24, 7.919], [6.496, 9.809, 11.334], [0.181, 1.954, 5.697], [3.672, 9.9, 8.001], [10.452, 7.366, 10.141], [10.15, 7.222, 5.72], [4.707, 3.769, 9.695], [7.643, 7.976, 5.798], [10.338, 6.031, 9.268], [6.54, 6.491, 7.596], [8.519, 3.264, 5.428], [4.064, 9.906, 10.544], [1.519, 8.254, 11.956], [5.299, 6.483, 8.608], [2.772, 0.63, 7.399], [3.06, 4.979, 14.902], [8.018, 10.278, 11.458], [7.267, 3.893, 7.65], [9.726, 9.904, 8.869], [1.987, 4.32, 13.809], [4.418, 3.445, 8.1], [9.18, 8.419, 6.225], [9.658, 9.838, 5.549], [4.358, 3.107, 6.529], [4.987, 6.878, 5.517], [2.139, 1.494, 8.627], [1.266, 7.132, 13.114], [1.559, 10.446, 6.557], [8.78, 9.314, 12.514], [0.732, 6.16, 6.289], [6.57, 6.749, 6.008], [5.164, 7.986, 9.2], [3.713, 6.039, 6.18], [9.44, 8.628, 7.844], [3.912, 6.239, 7.784], [5.84, 3.12, 10.642], [3.866, 8.936, 9.284], [5.421, 3.117, 14.719], [8.556, 4.02, 8.605], [9.779, 0.637, 7.793], [2.796, 0.22, 18.817], [10.122, 6.939, 13.256], [2.232, 6.563, 5.787], [0.56, 2.387, 10.427], [5.204, 5.348, 9.744], [8.026, 1.279, 12.042], [8.622, 3.281, 10.033], [1.184, 8.38, 10.368], [7.074, 5.351, 5.357], [8.817, 5.601, 8.928], [10.157, 9.038, 14.993], [9.993, 3.36, 6.12], [0.361, 4.855, 10.24], [2.394, 1.162, 11.438], [3.708, 4.437, 5.832], [0.607, 9.76, 9.731], [3.584, 1.677, 6.44], [1.787, 5.618, 12.826], [7.146, 3.866, 6.026], [3.199, 3.343, 10.257], [2.538, 8.046, 9.562], [8.578, 10.151, 9.953], [4.497, 10.173, 14.436], [5.812, 2.971, 5.796], [1.034, 5.867, 20.825], [1.045, 6.967, 24.48], [8.048, 6.967, 24.473], [4.548, 0.348, 23.003], [6.297, 3.013, 24.103], [8.047, 0.35, 23.004], [6.297, 4.483, 22.71], [9.8, 7.012, 22.518], [9.796, 3.012, 24.11], [8.07, 0.535, 20.968], [4.082, 9.346, 17.728], [4.082, 8.426, 19.48], [0.871, 9.984, 18.67], [6.298, 7.011, 22.518], [9.798, 4.484, 22.719], [4.368, 4.627, 19.24], [10.536, 6.301, 15.803], [4.248, 5.722, 20.861], [9.562, 1.787, 20.429], [8.048, 5.598, 23.0], [8.043, 4.16, 24.53], [9.882, 8.646, 18.136], [1.048, 5.6, 23.006], [1.587, 9.86, 15.219], [9.619, 3.68, 16.645], [1.163, 8.491, 20.108], [1.044, 4.672, 19.115], [2.997, 1.563, 20.308], [1.899, 7.773, 14.467], [8.31, 2.918, 14.604], [2.794, 1.764, 22.521], [2.796, 9.736, 22.719], [8.214, 4.531, 18.862], [1.028, 0.873, 20.687], [8.348, 0.602, 16.408], [1.045, 0.35, 23.006], [6.299, 1.76, 22.52], [6.183, 6.747, 17.137], [2.794, 7.014, 22.522], [4.45, 4.071, 17.086], [4.547, 5.599, 23.002], [7.78, 3.003, 20.207], [4.549, 6.965, 24.476], [4.602, 0.527, 20.92], [9.796, 9.735, 22.714], [4.548, 4.158, 24.529], [4.88, 2.834, 19.85], [6.298, 9.732, 22.714], [6.357, 1.544, 20.395], [7.98, 8.505, 19.823], [4.699, 0.722, 17.187], [1.047, 1.718, 24.481], [1.982, 8.714, 17.218], [8.12, 9.679, 18.2], [2.797, 3.012, 24.106], [6.383, 8.715, 17.409], [8.046, 9.409, 24.531], [1.044, 9.41, 24.531], [5.875, 0.361, 14.8], [6.803, 0.678, 18.637], [2.855, 7.284, 20.45], [2.796, 8.263, 24.107], [4.548, 9.407, 24.53], [1.047, 4.16, 24.533], [8.302, 5.718, 20.631], [8.047, 1.718, 24.48], [3.124, 0.653, 14.057], [4.546, 1.716, 24.475], [2.797, 4.485, 22.717], [9.797, 1.763, 22.524], [6.298, 8.261, 24.103], [9.796, 8.262, 24.104], [9.628, 7.349, 20.207], [2.502, 3.405, 19.619], [0.635, 3.804, 14.497], [9.915, 5.887, 18.663], [0.94, 0.52, 16.718], [4.171, 7.15, 16.953], [7.952, 7.5, 14.71], [7.308, 3.196, 12.449], [4.798, 1.244, 12.293], [9.141, 8.279, 13.902], [9.025, 5.119, 15.178], [10.045, 3.398, 19.344], [10.0, 1.878, 15.606], [7.142, 3.231, 17.567], [0.525, 0.805, 14.224], [5.786, 5.722, 15.367], [6.138, 5.544, 18.737], [4.624, 9.278, 13.079], [9.508, 3.705, 12.307], [3.692, 9.404, 15.589], [2.092, 6.553, 16.58], [6.372, 1.665, 16.561], [1.585, 4.702, 17.156], [7.97, 5.779, 16.914], [7.327, 4.946, 13.198], [2.696, 6.066, 18.817], [4.712, 4.437, 15.467], [9.653, 0.573, 18.844]]}, "run_times": ["melt and quench of 2 cells with the learned potential PET-MAD, 64 runs (172 atoms): 1,989 to 6,439 s each on 4 vCPUs (AMD EPYC, Intel Xeon).", "r²SCAN relaxation, 128 runs (172 atoms): 423 to 2,079 s each on 16 vCPUs (AMD EPYC, Intel Xeon).", "HSE06 single point, 4 runs (172 atoms): 623 to 1,666 s each on 16 vCPUs (AMD EPYC, Intel Xeon)."]}